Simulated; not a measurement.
{"formula": "Y2AlF9", "space_group": "P-3m1", "property": "infrared spectrum", "method": {"name": "r²SCAN, from the harmonic vibrations at Γ and the Born charges", "program": "dft", "known_error": "In our tests of r²SCAN on 200 measured infrared and Raman lines of 41 crystals, half of the frequencies were within 1.6% and nine in ten within 7%, soft ones worst, but no intensity was compared with a measurement."}, "notes": ["By symmetry, the optical modes are 3A1g + 4Eg, seen in Raman spectra alone; 5A2u + 7Eu, seen in infrared spectra alone; and 2A1u + A2g, seen in neither.", "Only a few kinds of bond are examined in naming a mode's motion, so it may also stretch others.", "The lines are at their harmonic, transverse frequencies. Stability away from Γ wasn't calculated. Intensities are areas, averaged over directions and for a mole of the formula as it's written. A relative one has the largest as 100, and is null where symmetry forbids the line. Brackets give the direction of the field that is absorbed. Only the main shares of the kinetic energy are given.", "The remaining notes are on the crystal's structure and ground state.", "The gap of a halide in r²SCAN is typically 25 to 35% too narrow, by our tests."], "caution": "Some of these results are doubtful; see the notes after them.", "values": {"infrared_active_lines": 12, "strongest_line_cm-1": 578, "its_intensity_km_per_mol": 1281, "total_intensity_km_per_mol": 4421, "highest_polar_longitudinal_frequency_cm-1": 694, "lines": [{"frequency_cm-1": 26, "symmetry": "A1u", "relative_intensity": null, "raman_active": false, "kinetic_energy": "F 100%"}, {"frequency_cm-1": 53, "symmetry": "A2g", "relative_intensity": null, "raman_active": false, "kinetic_energy": "F 100%", "motion": "turns AlF₆ groups"}, {"frequency_cm-1": 58, "symmetry": "Eg", "relative_intensity": null, "raman_active": true, "kinetic_energy": "F 99%", "motion": "turns AlF₆ groups"}, {"frequency_cm-1": 65, "symmetry": "Eu (⊥ c)", "relative_intensity": 3, "raman_active": false, "kinetic_energy": "F 98%"}, {"frequency_cm-1": 163, "symmetry": "Eu (⊥ c)", "relative_intensity": 3, "raman_active": false, "kinetic_energy": "F 98%"}, {"frequency_cm-1": 181, "symmetry": "A2u (∥ c)", "relative_intensity": 25, "raman_active": false, "kinetic_energy": "F 58%, Y 40%"}, {"frequency_cm-1": 188, "symmetry": "A1u", "relative_intensity": null, "raman_active": false, "kinetic_energy": "F 100%", "motion": "bends AlF₆ groups"}, {"frequency_cm-1": 193, "symmetry": "Eu (⊥ c)", "relative_intensity": 44, "raman_active": false, "kinetic_energy": "F 63%, Y 36%"}, {"frequency_cm-1": 206, "symmetry": "Eu (⊥ c)", "relative_intensity": 5, "raman_active": false, "kinetic_energy": "F 98%", "motion": "bends AlF₆ groups"}, {"frequency_cm-1": 207, "symmetry": "A2u (∥ c)", "relative_intensity": 3, "raman_active": false, "kinetic_energy": "F 95%"}, {"frequency_cm-1": 224, "symmetry": "Eg", "relative_intensity": null, "raman_active": true, "kinetic_energy": "Y 94%"}, {"frequency_cm-1": 253, "symmetry": "A1g", "relative_intensity": null, "raman_active": true, "kinetic_energy": "Y 82%, F 18%"}, {"frequency_cm-1": 291, "symmetry": "Eg", "relative_intensity": null, "raman_active": true, "kinetic_energy": "F 99%", "motion": "bends AlF₆ groups"}, {"frequency_cm-1": 301, "symmetry": "A1g", "relative_intensity": null, "raman_active": true, "kinetic_energy": "F 85%", "motion": "bends AlF₆ groups"}, {"frequency_cm-1": 421, "symmetry": "Eu (⊥ c)", "relative_intensity": 7, "raman_active": false, "kinetic_energy": "Al 49%, F 47%", "motion": "bends AlF₆ groups"}, {"frequency_cm-1": 427, "symmetry": "A2u (∥ c)", "relative_intensity": 1, "raman_active": false, "kinetic_energy": "F 50%, Al 45%", "motion": "bends AlF₆ groups"}, {"frequency_cm-1": 455, "symmetry": "Eg", "relative_intensity": null, "raman_active": true, "kinetic_energy": "F 96%", "motion": "stretches Al–F antisymmetrically"}, {"frequency_cm-1": 458, "symmetry": "Eu (⊥ c)", "relative_intensity": 66, "raman_active": false, "kinetic_energy": "F 92%", "motion": "stretches Y–F"}, {"frequency_cm-1": 516, "symmetry": "A2u (∥ c)", "relative_intensity": 80, "raman_active": false, "kinetic_energy": "F 80%", "motion": "stretches Y–F"}, {"frequency_cm-1": 578, "symmetry": "Eu (⊥ c)", "relative_intensity": 100, "raman_active": false, "kinetic_energy": "F 59%, Al 41%", "motion": "stretches Al–F antisymmetrically"}, {"frequency_cm-1": 639, "symmetry": "A1g", "relative_intensity": null, "raman_active": true, "kinetic_energy": "F 97%", "motion": "stretches Al–F symmetrically"}, {"frequency_cm-1": 659, "symmetry": "A2u (∥ c)", "relative_intensity": 8, "raman_active": false, "kinetic_energy": "F 72%, Al 27%", "motion": "stretches Al–F antisymmetrically"}]}, "structure": {"cell": {"a": 5.77, "c": 7.152}, "sites": [["Y", "2d", "1/3", "2/3", 0.309], ["Al", "1a", 0, 0, 0], ["F", "3f", 0.5, 0, 0.5], ["F", "6i", 0.1487, 0.8513, 0.1445]], "relaxed_in": "r²SCAN", "starting_structure": "a calculated one, made by putting other elements into a structure from the Materials Project or the Crystallography Open Database and relaxing it with the learned potential PET-OMat"}, "ground_state": {"method": "r²SCAN", "program": "dft", "energy_above_hull_meV_per_atom": 73, "magnetic_order": "none"}, "notes_on_the_results": {"notes": ["The second strongest line, at 516 cm⁻¹, is 80% as strong as the strongest, so a small error could make them change places.", "The Born charges, as means over directions and each element's atoms, are 3.61 for Y, 3.18 for Al and −1.16 for F. A line's dipole needn't follow from the mean Born charges, since their principal values run from −2.33 to −0.65 for F.", "The lowest vibration at Γ, at 26 cm⁻¹, is too near zero to tell whether the crystal would distort.", "The remaining notes are on the crystal's structure and ground state.", "The crystal's relaxation began in space group P321 with 12 atoms in the primitive cell, and ended within 0.03 Å of the higher symmetry of space group P-3m1."]}, "run_times": {"this_property": ["r²SCAN DFPT Γ-point phonons, permittivity and Born charges with their ground state (12 atoms, 4×4×4 k-mesh, further k-points of its own for the field's response): 21 s on 16 vCPUs (AMD EPYC)."]}}